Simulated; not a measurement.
{"formula": "AsS2", "space_group": "P2_1", "property": "Seebeck coefficient against doping and temperature", "of": {"carriers": "electrons"}, "method": {"name": "Boltzmann equation at a constant relaxation time, on r²SCAN's bands with spin–orbit coupling and without rVV10", "program": "Our DFT code and BoltzTraP2 26.3.1", "known_error": "In our only tests with gaps over 1 eV in r²SCAN, on three oxides and TiCoSb, whose gaps reach 2.2 eV, it fell short of all 14 measured coefficients, typically by a third. Our checks add no k-points between the lines that a note describes, so a value can occasionally be off by several times what they show, above all where many bands cross near an edge, as in a supercell."}, "notes": ["Each mass is that of one parabolic band with as many electrons and the same conductivity or Seebeck coefficient.", "While one sign of carrier conducts, the coefficient depends on how the relaxation time changes with energy, and not on its length. The second set of values has scattering in proportion to the density of states, which in doped crystals missed measurements by more, nearly always falling short, and sometimes had the wrong sign.", "Doping only moves the Fermi level in the static crystal's bands, which is crude at 10²¹ per cm³. Phonon drag and polarons are left out, and whether the crystal can be so doped or so heated isn't calculated.", "The remaining notes are on the crystal's structure and ground state.", "The gap in r²SCAN+rVV10 is typically 20 to 30% too narrow, by our tests."], "caution": "Some of these results are doubtful; see the notes after them.", "values": {"net_doping_per_cm3": [1e+18, 1e+19, 1e+20, 1e+21], "seebeck_coefficient_microvolt_per_K": {"300 K": [-484, -289, -124, -35], "600 K": [-592, -395, -210, -70], "900 K": [-652, -455, -262, -97]}, "seebeck_coefficient_with_scattering_by_density_of_states_microvolt_per_K": {"300 K": [-429, -235, -69, -27], "600 K": [-519, -322, -139, -43], "900 K": [-579, -382, -193, -59]}, "seebeck_coefficient_by_axis_microvolt_per_K": {"best conducting": {"300 K": [-486, -291, -128, -38], "600 K": [-599, -402, -218, -73], "900 K": [-660, -462, -270, -98]}, "second": {"300 K": [-484, -289, -120, -9], "600 K": [-576, -379, -190, -48], "900 K": [-628, -431, -238, -88]}, "third": {"300 K": [-469, -274, -97, -14], "600 K": [-551, -353, -165, -54], "900 K": [-608, -412, -221, -94]}}, "conductivity_over_relaxation_time_1e18_per_ohm_m_s": {"300 K": [0.042, 0.42, 3.9, 28], "600 K": [0.037, 0.37, 3.6, 27], "900 K": [0.033, 0.33, 3.2, 26]}, "conductivity_over_relaxation_time_by_axis_1e18_per_ohm_m_s": {"best conducting": {"300 K": [0.093, 0.93, 8.9, 74], "600 K": [0.086, 0.86, 8.3, 71], "900 K": [0.079, 0.79, 7.8, 66]}, "second": {"300 K": [0.019, 0.18, 1.8, 7.8], "600 K": [0.016, 0.16, 1.5, 7.7], "900 K": [0.013, 0.13, 1.2, 7.5]}, "third": {"300 K": [0.014, 0.14, 1.2, 3.4], "600 K": [0.01, 0.1, 0.86, 3.5], "900 K": [0.0073, 0.072, 0.65, 3.6]}}, "undoped_seebeck_coefficient_microvolt_per_K": {"900 K": -327}, "undoped_seebeck_coefficient_with_scattering_by_density_of_states_microvolt_per_K": {"900 K": -481}, "undoped_seebeck_coefficient_by_axis_microvolt_per_K": {"best conducting": {"900 K": -439}, "second": {"900 K": 67}, "third": {"900 K": -151}}, "undoped_conductivity_over_relaxation_time_1e18_per_ohm_m_s": {"900 K": 0.00095}, "undoped_conductivity_over_relaxation_time_by_axis_1e18_per_ohm_m_s": {"best conducting": {"900 K": 0.0021}, "second": {"900 K": 0.00049}, "third": {"900 K": 0.00025}}, "undoped_carriers_of_each_sign_per_cm3": {"900 K": 1.9e+16}, "fermi_level_above_the_conduction_band_bottom_eV": {"300 K": [-0.08, -0.02, 0.07, 0.28], "600 K": [-0.22, -0.1, 0.04, 0.27], "900 K": [-0.39, -0.21, -0.02, 0.25]}, "conductivity_mass_in_electron_masses": {"300 K": [0.67, 0.68, 0.72, 1.0], "600 K": [0.76, 0.76, 0.79, 1.0], "900 K": [0.85, 0.85, 0.88, 1.1]}, "seebeck_mass_in_electron_masses": {"300 K": [0.93, 0.93, 1.0, 1.2], "600 K": [1.1, 1.1, 1.1, 1.2], "900 K": [1.1, 1.1, 1.2, 1.2]}, "highest_power_factor_over_relaxation_time_1e10_W_per_m_K2_s": {"300 K": 6.7, "600 K": 19, "900 K": 29}, "doping_at_that_power_factor_per_cm3": {"300 K": 4e+20, "600 K": 3e+20, "900 K": 4e+20}, "seebeck_coefficient_at_that_power_factor_microvolt_per_K": {"300 K": -73, "600 K": -132, "900 K": -156}, "with_a_coefficient_of_at_least_100_microvolt_per_K": {"highest_power_factor_over_relaxation_time_1e10_W_per_m_K2_s": {"300 K": 6.2}, "doping_at_that_power_factor_per_cm3": {"300 K": 2e+20}, "seebeck_coefficient_at_that_power_factor_microvolt_per_K": {"300 K": -101}}, "gap_of_these_bands_eV": 1.45}, "structure": {"cell": {"a": 7.154, "b": 10.007, "c": 7.922, "beta": 106.16}, "sites": [["As", "2a", 0.0355, 0, 0.3759], ["As", "2a", 0.1107, 0.5092, 0.1562], ["As", "2a", 0.2676, 0.2839, 0.9375], ["As", "2a", 0.4055, 0.2906, 0.4684], ["S", "2a", 0.0509, 0.2848, 0.6594], ["S", "2a", 0.0532, 0.2877, 0.1117], ["S", "2a", 0.237, 0.9742, 0.6592], ["S", "2a", 0.2693, 0.0007, 0.2194], ["S", "2a", 0.3186, 0.5054, 0.9783], ["S", "2a", 0.3191, 0.5065, 0.4359], ["S", "2a", 0.3616, 0.7885, 0.6858], ["S", "2a", 0.3957, 0.8154, 0.2457]], "relaxed_in": "r²SCAN+rVV10", "starting_structure": "a calculated one from the Materials Project"}, "ground_state": {"method": "r²SCAN+rVV10", "program": "our DFT code", "energy_above_hull_meV_per_atom": 18, "magnetic_order": "none"}, "notes_on_the_results": {"notes": ["The bands have a gap of 1.45 eV, against a gap of 1.45 eV without spin–orbit coupling.", "Within 0.3 eV of their bottom, the conduction bands have minima at Γ (one valley).", "The sums count the calculated bands' states within 1.2 eV of the band edges, with BoltzTraP2's limit on the Fermi function's argument (fd._FD_XMAX) set to 60. For the second set, our script finds the mean squared velocity at each energy in bins of 0.005 meV, on up to eight randomly shifted k-meshes.", "BoltzTraP2 interpolated the bands from 1,056 k-points that symmetry leaves distinct, and misses further points near the edges by about 1 meV. The crystal's lattice planes lie up to 10.0 Å apart, so each k-point near a band edge was put on a line of 12 across the zone, at right angles to those planes. As a check, the sums were repeated with lines of half as many, and with a Fourier series that is smoother from one line to the next, each time with other random shifts. That changes the given tables of Seebeck coefficients and conductivities by 3% or less, with a coefficient's size taken as at least 86 μV/K and at most 500.", "The undoped values hang on the gap, and the coefficient above all on the assumption that electrons and holes have the same relaxation time. At 900 K they hold only for a perfect crystal, since a real one's defects can outnumber so few carriers. At 300 and 600 K so few carriers cross the gap that they aren't given.", "The values without an axis are for grains of all orientations side by side. In so low a symmetry the axes are the conductivity's principal ones, which are found anew at each doping and temperature. It can conduct under 5% as well along the third as it does at best, so the coefficient there is of little use, and a few carriers of the other sign can set it.", "The highest power factor is sought among the dopings of 10¹⁷ to 10²¹ per cm³ that give the coefficient the carriers' own sign, and leave the Fermi level within 0.5 eV of the gap. At 300 K its coefficient is under 100 μV/K in size, so the carriers' own conduction of heat would leave a poor thermoelectric.", "The remaining notes are on the crystal's structure and ground state.", "Only estimates put some other structures of this formula higher, so one may still be lower. They rest partly on a stored DFT result in ABINIT's r²SCAN, shifted by a fit to the scale of our DFT code's r²SCAN+rVV10, and partly on a structure that a learned potential relaxed, and DFT didn't."]}, "run_times": {"this_property": ["Our DFT code, r²SCAN single point (24 atoms, 20 k-points): 17 s on 4 vCPUs (AMD EPYC).", "Our DFT code, r²SCAN single point (24 atoms, 72 k-points): 19 s on 16 vCPUs (AMD EPYC).", "Our DFT code, r²SCAN single point with band energies (24 atoms, 20 k-points, bands at 69 k-points): 29 s on 16 vCPUs (AMD EPYC).", "Our DFT code, r²SCAN single point with band energies (24 atoms, 20 k-points, bands at 5 k-points): 25 s on 4 vCPUs (AMD EPYC).", "Our DFT code, r²SCAN+SOC single point with band energies, 8 runs (24 atoms, 20 k-points): from 51 s (bands at 26 k-points) to 15 min (bands at 183 k-points) on 16 vCPUs, summing to 49 min.", "BoltzTraP2, band interpolation and Boltzmann transport, 3 runs (24 atoms, 34 bands): from 23 s to 32 s (both of those: 1,056 irreducible k-points) on 4 vCPUs (AMD EPYC), summing to 81 s.", "BoltzTraP2, band interpolation and search for valleys (24 atoms, 34 bands, 333 irreducible k-points): 2 s on 4 vCPUs (Intel Xeon).", "Together these used 14 vCPU-hours."]}}